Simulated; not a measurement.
{"formula": "Ta2Nb5Ni6", "space_group": "R-3m", "property": "electric field gradients and quadrupole couplings", "method": {"name": "r²SCAN", "program": "our DFT code", "known_error": "In our tests on 74 crystals, 83 quadrupole couplings of various elements lay typically 10% from the measured ones, and within 25% four times in five, though small ones can be far off."}, "notes": ["The gradients are for atoms at rest. Vzz is the tensor's principal value of largest size. A coupling is the size of eQVzz/h, for the isotope's tabulated quadrupole moment Q (Stone, IAEA, INDC(NDS)-0833, 2021). A site's number counts its element's sites in the structure's order.", "Spin–orbit coupling is left out, which can move the gradients at and beside Ta. In our tests it moved some heavy elements' by next to nothing, and Bi's in Bi₂Se₃ by over half.", "The gradient at Ni is less sure than the known error says. In our repeats of gradients over 0.3 × 10²¹ V/m² that passed our other checks, our DFT code's and VASP's sizes differed by over a quarter at 17 of 48 sites of Ni and 12 of 44 of Ir, against 4% of all others."], "caution": "Some of these results are doubtful; see the notes after them.", "values": {"sites": {"Ta": {"Vzz_1e21_V_per_m2": -16.7, "asymmetry": 0.0, "isotope": "181Ta", "quadrupole_coupling_size_MHz": 1282, "highest_NQR_line_MHz": 275}, "Nb1": {"Vzz_1e21_V_per_m2": -5.34, "asymmetry": 0.0, "Vzz_axis": "along c", "isotope": "93Nb", "quadrupole_coupling_size_MHz": 41.3, "highest_NQR_line_MHz": 6.88}, "Nb2": {"Vzz_1e21_V_per_m2": -1.79, "asymmetry": 0.0, "Vzz_axis": "along c (towards a neighbouring Nb)", "isotope": "93Nb", "quadrupole_coupling_size_MHz": 13.9, "highest_NQR_line_MHz": 2.31}, "Nb3": {"Vzz_1e21_V_per_m2": 7.15, "asymmetry": 0.0, "Vzz_axis": "along c (towards a neighbouring Nb)", "isotope": "93Nb", "quadrupole_coupling_size_MHz": 55.3, "highest_NQR_line_MHz": 9.22}, "Ni": {"Vzz_1e21_V_per_m2": 0.93, "asymmetry": 0.49, "isotope": "61Ni", "quadrupole_coupling_size_MHz": 3.64, "highest_NQR_line_MHz": 1.89}}}, "structure": {"cell": {"a": 4.909, "c": 26.686}, "sites": [["Ta", "6c", 0, 0, 0.1644], ["Nb", "3a", 0, 0, 0], ["Nb", "6c", 0, 0, 0.3466], ["Nb", "6c", 0, 0, 0.4517], ["Ni", "18h", 0.1638, 0.8362, 0.7455]], "relaxed_in": "r²SCAN", "starting_structure": "a guess, made by putting other elements into another crystal's structure, and relaxing or resizing it with learned potentials"}, "ground_state": {"method": "r²SCAN", "program": "our DFT code", "energy_above_hull_meV_per_atom": 7, "magnetic_order": "none"}, "notes_on_the_results": {"notes": ["By Löwdin's projections, Nb1's d orbitals hold 4.55 electrons, and dxy + dx²−y² − (dxz + dyz)/2 − dz² is +0.06, with z along the axis of Vzz; Nb2's d orbitals hold 4.41 electrons, and dxy + dx²−y² − (dxz + dyz)/2 − dz² is +0.07, with z along the axis of Vzz; Nb3's d orbitals hold 4.43 electrons, and dxy + dx²−y² − (dxz + dyz)/2 − dz² is −0.27, with z along the axis of Vzz. These counts move charge from anions to cations, so they compare only between sites with like neighbours, and to about 0.03 electron. A positive imbalance makes Vzz more positive, but uneven p orbitals, which aren't counted, often outweigh it.", "At Ta and Ni, a coarser mesh of k-points may change the gradient by up to a quarter, or by 0.04 × 10²¹ V/m² where it is small."]}, "run_times": {"this_property": ["Our DFT code, r²SCAN single point with electric field gradients (13 atoms, 1,323 k-points): 21 s on 16 vCPUs (AMD EPYC).", "Our DFT code, r²SCAN single point with electric field gradients (13 atoms, 500 k-points): 24 s on 4 vCPUs (AMD EPYC).", "Our DFT code, r²SCAN single point (13 atoms, 500 k-points): 36 s on 4 vCPUs (AMD EPYC).", "Together these used 9.6 vCPU-minutes."]}}